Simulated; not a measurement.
{"formula": "FeNiZn", "space_group": "I4mm", "property": "band gap", "method": {"name": "HSE06, without phonons or spin–orbit coupling", "program": "dft", "known_error": "In our tests HSE06 closed several narrow gaps, of up to 0.3 eV, and an optical one of 0.75 eV. A zero can also be false where the real crystal has a lower symmetry."}, "notes": ["The remaining notes are on the crystal's structure and ground state.", "r²SCAN puts the magnetic metals Cr, Fe and Co too low in energy beside many of their compounds, so one that has been made can seem unstable, most of all where that element is among its competing phases.", "r²SCAN can give a metal moments that are too large, or that the real one lacks, and can choose the wrong order."], "caution": "The crystal's structure or ground state is in some doubt; see the notes after the results.", "values": {"band_gap_eV": 0.0}, "structure": {"cell": {"a": 2.574, "c": 10.677}, "sites": [["Fe", "2a", 0, 0, 0], ["Ni", "2a", 0, 0, 0.3416], ["Zn", "2a", 0, 0, 0.6786]], "relaxed_in": "r²SCAN", "starting_structure": "a calculated one from the Alexandria database"}, "ground_state": {"method": "r²SCAN", "program": "dft", "energy_above_hull_meV_per_atom": 89, "band_gap_eV": 0.0, "magnetic_order": "ferromagnetic", "kind_of_order_is_decided_in_this_method": false}, "notes_on_the_results": {"notes": ["Neither spin has a gap at the Fermi level in HSE06.", "The remaining notes are on the crystal's structure and ground state.", "The magnetic order is undecided, since the lowest states are too close to rank with confidence."]}, "run_times": {"this_property": ["HSE06 single point with band energies (3 atoms, 512 k-points, bands at 6 k-points, spin-polarised): 20 s on 16 vCPUs (AMD EPYC).", "HSE06 single point (3 atoms, 512 k-points, spin-polarised): 15 s on 16 vCPUs (AMD EPYC).", "Together these used 9.3 vCPU-minutes."]}}